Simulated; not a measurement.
{"formula": "C3H5N5O", "space_group": "P2_1/c", "property": "electric field gradients and quadrupole couplings", "method": {"name": "r²SCAN+rVV10", "program": "dft", "known_error": "In our tests on 74 crystals, 83 quadrupole couplings of various elements lay typically 10% from the measured ones, and within 25% four times in five, though small ones can be far off."}, "notes": ["The gradients are for atoms at rest. Vzz is the tensor's principal value of largest size. A coupling is the size of eQVzz/h, for the isotope's tabulated quadrupole moment Q (Stone, IAEA, INDC(NDS)-0833, 2021). A site's number counts its element's sites in the structure's order.", "Our tests had no ²H, and no ¹⁴N in a molecule. Where water or a CH₃, NH₃ or NH₄ group turns, a measured coupling is an average, and can be far smaller.", "The remaining notes are on the crystal's structure and ground state.", "In a crystal of molecules, the gap in r²SCAN+rVV10 was typically 35 to 45% narrower than by G₀W₀ in our tests."], "structure": {"cell": {"a": 4.714, "b": 9.59, "c": 11.639, "beta": 106.87}, "sites": [["C", "4e", 0.1998, 0.2257, 0.3736], ["C", "4e", 0.261, 0.5115, 0.871], ["C", "4e", 0.2645, 0.7336, 0.3883], ["H", "4e", 0.0995, 0.1506, 0.0759], ["H", "4e", 0.0454, 0.6221, 0.9673], ["H", "4e", 0.1531, 0.5314, 0.3951], ["H", "4e", 0.4784, 0.0793, 0.2618], ["H", "4e", 0.5163, 0.6014, 0.779], ["O", "4e", 0.4762, 0.715, 0.3467], ["N", "4e", 0.1029, 0.6307, 0.414], ["N", "4e", 0.1415, 0.1017, 0.4055], ["N", "4e", 0.1839, 0.6334, 0.9142], ["N", "4e", 0.2352, 0.1575, 0.8525], ["N", "4e", 0.4381, 0.5101, 0.8019]], "relaxed_in": "r²SCAN+rVV10", "starting_structure": "a measured one from the Crystallography Open Database"}, "values": {"sites": {"C1": {"Vzz_1e21_V_per_m2": -3.0, "asymmetry": 0.18}, "C2": {"Vzz_1e21_V_per_m2": 2.26, "asymmetry": 0.32}, "C3": {"Vzz_1e21_V_per_m2": 2.59, "asymmetry": 0.63}, "H1": {"Vzz_1e21_V_per_m2": 3.43, "asymmetry": 0.19, "isotope": "2H", "quadrupole_coupling_size_MHz": 0.237, "highest_NQR_line_MHz": 0.189}, "H2": {"Vzz_1e21_V_per_m2": 2.85, "asymmetry": 0.25, "isotope": "2H", "quadrupole_coupling_size_MHz": 0.197, "highest_NQR_line_MHz": 0.16}, "H3": {"Vzz_1e21_V_per_m2": 3.09, "asymmetry": 0.18, "isotope": "2H", "quadrupole_coupling_size_MHz": 0.214, "highest_NQR_line_MHz": 0.17}, "H4": {"Vzz_1e21_V_per_m2": 3.09, "asymmetry": 0.17, "isotope": "2H", "quadrupole_coupling_size_MHz": 0.214, "highest_NQR_line_MHz": 0.17}, "H5": {"Vzz_1e21_V_per_m2": 3.3, "asymmetry": 0.13, "isotope": "2H", "quadrupole_coupling_size_MHz": 0.228, "highest_NQR_line_MHz": 0.179}, "O": {"Vzz_1e21_V_per_m2": -13.2, "asymmetry": 0.72, "isotope": "17O", "quadrupole_coupling_size_MHz": 8.17, "highest_NQR_line_MHz": 2.27}, "N1": {"Vzz_1e21_V_per_m2": -7.22, "asymmetry": 0.37, "Vzz_axis": "at 84° to the line to its nearest atom, an H", "isotope": "14N", "quadrupole_coupling_size_MHz": 3.57, "highest_NQR_line_MHz": 3.01}, "N2": {"Vzz_1e21_V_per_m2": 7.53, "asymmetry": 0.07, "Vzz_axis": "at 27° to its shortest bond (to C)", "isotope": "14N", "quadrupole_coupling_size_MHz": 3.72, "highest_NQR_line_MHz": 2.86}, "N3": {"Vzz_1e21_V_per_m2": -7.9, "asymmetry": 0.4, "Vzz_axis": "at 88° to the line to its nearest atom, an H", "isotope": "14N", "quadrupole_coupling_size_MHz": 3.9, "highest_NQR_line_MHz": 3.32}, "N4": {"Vzz_1e21_V_per_m2": -4.42, "asymmetry": 0.43, "Vzz_axis": "towards a neighbouring C", "isotope": "14N", "quadrupole_coupling_size_MHz": 2.19, "highest_NQR_line_MHz": 1.87}, "N5": {"Vzz_1e21_V_per_m2": -6.21, "asymmetry": 0.57, "Vzz_axis": "at 88° to the line to its nearest atom, an H", "isotope": "14N", "quadrupole_coupling_size_MHz": 3.07, "highest_NQR_line_MHz": 2.74}}}, "ground_state": {"method": "r²SCAN+rVV10", "program": "dft", "energy_above_hull_meV_per_atom": 77, "magnetic_order": "none"}, "notes_on_the_results": {"notes": ["By Löwdin's projections, N1's p orbital along the axis of Vzz holds 1.65 electrons, and the two across it 1.29 each on average; N2's p orbital along the axis of Vzz holds 1.11 electrons, and the two across it 1.49 each on average; N3's p orbital along the axis of Vzz holds 1.61 electrons, and the two across it 1.24 each on average. These counts move charge from anions to cations, so they compare only between sites with like neighbours, and to about 0.03 electron. In our tests such counts followed large changes of a gradient, but not always those of about 10%.", "The remaining notes are on the crystal's structure and ground state.", "Its volume ends 5% smaller than in the measured structure from which it began. The calculation leaves out thermal and zero-point expansion."]}, "run_times": {"this_property": ["r²SCAN+rVV10 single point with electric field gradients (56 atoms, 84 k-points): 16 s on 16 vCPUs (AMD EPYC).", "r²SCAN+rVV10 single point (56 atoms, 84 k-points): 26 s on 16 vCPUs (AMD EPYC).", "Together these used 11 vCPU-minutes."]}}